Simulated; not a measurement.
{"formula": "RbNa2NpO5", "space_group": "Immm", "property": "electric field gradients and quadrupole couplings", "method": {"name": "r²SCAN", "program": "dft", "known_error": "In our tests on 74 crystals, 83 quadrupole couplings of various elements lay typically 10% from the measured ones, and within 25% four times in five, though small ones can be far off."}, "notes": ["The gradients are for atoms at rest. Vzz is the tensor's principal value of largest size. A coupling is the size of eQVzz/h, for the isotope's tabulated quadrupole moment Q (Stone, IAEA, INDC(NDS)-0833, 2021). A site's number counts its element's sites in the structure's order. The gradients are calculated with harder PAW data than usual, which can change the gradients at elements other than Np by about a tenth.", "Spin–orbit coupling is left out, which can move the gradients at and beside Np. In our tests it moved some heavy elements' by next to nothing, and Bi's in Bi₂Se₃ by over half.", "The remaining notes are on the crystal's structure and ground state.", "Where empty 5f levels set the gap, that in r²SCAN can be far narrower than a hybrid functional's, and we haven't tested it against measurement.", "With spin–orbit coupling a gap in r²SCAN is usually too narrow, so it needn't be nearer the real one than the gap without."], "caution": "Some of these results are doubtful; see the notes after them.", "values": {"sites": {"Rb": {"Vzz_1e21_V_per_m2": 6.87, "asymmetry": 0.26, "isotope": "87Rb", "quadrupole_coupling_size_MHz": 22.2, "highest_NQR_line_MHz": 11.2}, "Na": {"Vzz_1e21_V_per_m2": 1.34, "asymmetry": 0.59, "isotope": "23Na", "quadrupole_coupling_size_MHz": 3.38, "highest_NQR_line_MHz": 1.79}, "Np": {"Vzz_1e21_V_per_m2": -53.3, "asymmetry": 0.03, "Vzz_axis": "along a"}, "O1": {"Vzz_1e21_V_per_m2": 3.55, "asymmetry": 0.06, "isotope": "17O", "quadrupole_coupling_size_MHz": 2.2, "highest_NQR_line_MHz": 0.659}, "O2": {"Vzz_1e21_V_per_m2": 3.23, "asymmetry": 0.87, "isotope": "17O", "quadrupole_coupling_size_MHz": 2.0, "highest_NQR_line_MHz": 0.54}}}, "structure": {"cell": {"a": 4.369, "b": 6.09, "c": 10.736}, "sites": [["Rb", "2a", 0, 0, 0], ["Na", "4j", 0.5, 0, 0.275], ["Np", "2c", 0.5, 0.5, 0], ["O", "2d", 0.5, 0, 0.5], ["O", "8l", 0, 0.2206, 0.3705]], "relaxed_in": "r²SCAN", "starting_structure": "a calculated one from the Alexandria database"}, "ground_state": {"method": "r²SCAN", "program": "dft", "energy_above_hull_meV_per_atom": 35, "magnetic_order": "none"}, "notes_on_the_results": {"notes": ["Where the asymmetry is near 1, Vzz's sign and axis say little."]}, "run_times": {"this_property": ["r²SCAN single point with electric field gradients (9 atoms, 300 k-points, 800 eV cutoff): 53 s on 4 vCPUs (Intel Xeon)."]}}